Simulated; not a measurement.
{"formula": "Y5PtBi2", "space_group": "Pnma", "property": "surface energy and work function", "of": {"face": "(0 1 0)", "termination": "Bi, with Y at 0.33 Å beneath it as cut"}, "method": {"name": "r²SCAN+rVV10 on a slab", "program": "dft", "known_error": "In our r²SCAN tests on four faces of Fe and Ni, work functions were 0.25 to 1.0 eV too low, and Fe's mean surface energy matched measurement; other magnets' are untested."}, "notes": ["The slab was started in the crystal's magnetic order, and no other was tried at the face.", "The surface stress is rough: in our test on one face of a metal, it went from 0.8 to 1.9 N/m with the mesh and the thickness.", "The cut parts a slightly buckled plane of atoms, and a face that ends in the whole plane can have very different values.", "The cut breaks 16.0 Y–Bi (3.16 to 3.40 Å), 6.0 Y–Y (3.44 to 3.54 Å) and 4.0 Y–Pt (2.85 Å) bonds per nm², for the two new faces together.", "The slab is bare and stoichiometric. A learned potential (PET-OMat) chose its cut and starting positions, from which r²SCAN+rVV10 relaxed it. A reconstruction may have been missed, and no other thickness was tried.", "The values leave out spin–orbit coupling."], "caution": "The crystal's structure or ground state is in some doubt; see the notes after the results.", "values": {"surface_energy_J_per_m2": 1.24, "work_function_eV": 3.66, "tensile_surface_stress_averaged_over_directions_N_per_m": 2.0, "outer_atoms_move_out_from_slab_middle_A": {"Bi": 0.01}}, "structure": {"cell": {"a": 12.409, "b": 8.947, "c": 8.076}, "sites": [["Y", "4c", -0.0008, 0.25, 0.0493], ["Y", "4c", 0.2091, 0.25, 0.3342], ["Y", "4c", 0.3074, 0.25, 0.8671], ["Y", "8d", 0.0692, 0.0444, 0.6781], ["Pt", "4c", 0.4888, 0.25, 0.0781], ["Bi", "8d", 0.1734, 0.5077, 0.0625]], "relaxed_in": "r²SCAN+rVV10", "starting_structure": "a calculated one from the Materials Cloud three-dimensional crystals database, as copied in the data set Massive Atomic Diversity", "slab": {"atoms": 64, "thickness_A": 17.9, "surface_cell": {"a": 8.08, "b": 12.41, "gamma": 90.0}}}, "ground_state": {"method": "r²SCAN+rVV10", "program": "dft", "energy_above_hull_meV_per_atom": 0, "magnetic_order": "ferromagnetic", "kind_of_order_is_decided_in_this_method": false}, "notes_on_the_results": {"notes": ["The remaining notes are on the crystal's structure and ground state.", "The magnetic order is undecided, since a rougher run with opposed spins, which are slight within the atomic spheres, ended near or below parallel spins and wasn't followed up. DFT often gives a metal weak moments that the real one lacks, so this one's may not be real."]}, "run_times": {"this_property": ["The learned potential PET-OMat, first guess at the structure, which DFT may not use (32 atoms): 9 s on 4 vCPUs (Intel Xeon).", "The learned potential PET-OMat, screening and relaxations of candidate slabs, 3 runs (at most 96 atoms): from 34 s (1 face) to 3.2 min (12 faces) on 16 vCPUs (AMD EPYC), summing to 4.8 min.", "r²SCAN+rVV10 relaxation in a fixed cell, 3 runs (spin-polarised, cell with vacuum): from 2.4 min (32 atoms, 25 k-points, 5 steps) to 10 min (64 atoms, 15 k-points, 6 steps) on 16 vCPUs (AMD EPYC), summing to 19 min.", "r²SCAN+rVV10 single point, 6 runs (spin-polarised): from 2.2 min (32 atoms, 280 k-points) to 14 min (64 atoms, 35 k-points, cell with vacuum) on 16 vCPUs (AMD EPYC), summing to 30 min.", "Together these used 15 vCPU-hours.", "These runs were for 3 cuts of its faces together."]}}